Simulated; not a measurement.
{"formula": "Ba4Se2BrCl", "space_group": "P2/m", "property": "optical response and colour of a metal", "method": {"name": "r²SCAN+rVV10", "program": "dft", "known_error": "In our tests on 21 metals, its reflectance near 633 nm missed the measured one by 4 percentage points in the median, but by 19 to 28 in copper, TiN and AuAl₂, and in an earlier test by 38 in VN."}, "notes": ["The spectrum is that of independent particles, without local fields or spin–orbit coupling. The free electrons' damping isn't calculated, but taken as 0.1 eV. The transitions between bands are smeared by 0.1 eV, and their lifetimes, which would smooth peaks and dips, are left out.", "A reflectance is a flat surface's at normal incidence, and the colour is that of its mirror reflection in daylight. They and ε are means over polarisations. The film is free-standing and has that mean ε, and the sunlight is AM1.5G. The sphere is far smaller than the wavelength, and a value for a range is a mean over photon energy. The dip is the lowest clear local minimum from 390 to 750 nm, and its place is only rough.", "The lowest plasmon is taken as the first energy at which ε₁ rises through zero with an ε₂ under 2, or under 5 if that zero is sharp. The strongest peak of energy loss can lie far higher."], "structure": {"cell": {"a": 7.896, "b": 4.63, "c": 8.018, "beta": 109.9}, "sites": [["Ba", "2m", 0.2386, 0, 0.7427], ["Ba", "2n", 0.241, 0.5, 0.2507], ["Se", "1a", 0, 0, 0], ["Se", "1f", 0, 0.5, 0.5], ["Br", "1e", 0.5, 0.5, 0], ["Cl", "1g", 0.5, 0, 0.5]], "relaxed_in": "r²SCAN+rVV10", "starting_structure": "a calculated one from the Alexandria database"}, "values": {"unscreened_plasma_energy_of_free_electrons_eV": 3.79, "least_unscreened_plasma_energy_over_polarisations_eV": 3.68, "polarisation_of_plasmon_and_onset": "none, as they are those of the mean ε", "lowest_plasmon_eV": 1.96, "interband_onset_eV": null, "width_of_clear_window_above_plasmon_eV": 1.9, "reflectance_percent": {"450 nm": 4, "550 nm": 1, "633 nm": 19, "650 nm": 31}, "permittivity_at_633_nm": {"ε1": 0.01, "ε2": 0.52}, "dip_in_reflectance": {"wavelength_nm": 540, "reflectance_percent": 1}, "interband_ε2": {"0.5 eV": 2.0, "0.75 eV": 1.0, "1 eV": 0.47, "1.25 eV": 0.33, "1.5 eV": 0.33, "2 eV": 0.34, "3 eV": 0.27, "5 eV": 2.9}, "colour_CIELAB": {"L*": 24, "a*": 42, "b*": -1, "C*": 42}, "sunlight_absorbed_by_an_opaque_piece_percent": 50, "daylight_through_a_10_nm_film_percent": 95, "width_of_hyperbolic_range_eV": 0.0, "absorption_of_a_small_sphere_in_water_um2_per_um3": {"400 to 700 nm": 5.3, "700 to 1350 nm": 47}, "mean_interband_ε2_from_800_to_2500_nm": 0.72}, "ground_state": {"method": "r²SCAN+rVV10", "program": "dft", "energy_above_hull_meV_per_atom": 31, "magnetic_order": "none"}, "notes_on_the_results": {"notes": ["The free electrons' plasma energy is 3.79 eV (3.9 at 52° from c, 3.8 at 32° from a and 3.7 along b). With the transitions between bands, the lowest plasmon lies at 1.96 eV, where the mean ε₁ rises through zero and ε₂, with the free electrons' part, is 0.53.", "Up to 8 eV, the mean ε₂ of the transitions between bands has a local peak of 5.9 at 7.1 eV. It is already over 1 at 0.3 eV, the lowest energy that is looked at, so no onset is given. But it falls under 1 higher up. Counting only energies below 5 eV, it stays there longest from 0.77 eV, and that stretch ends at 3.85 eV. It stays under 1 from the plasmon up to 3.85 eV, which is a clear window of 1.90 eV.", "At 633 nm, depending on the polarisation, the reflectance runs from 18 to 21%, a contrast of 3 points.", "Between 0.5 and 5 eV, a small sphere of it in water absorbs with its most prominent peak at 1.46 eV, where its cross-section for each volume is 193 μm² per μm³ and ε is −3.5 + 0.76i. The sphere's plasmon needs ε₁ near −3.5 and a small ε₂.", "From 7.70 eV to 8 eV, the highest that is looked at, ε₁ is negative for one polarisation and positive for another. But to count as hyperbolic it has to be larger in size than ε₂ in both, and no such range is 0.05 eV wide. Within that stretch it comes nearest at 7.80 eV, where ε is −0.33 + 4.4i along c and 1.4 + 3.4i perpendicular to the bc plane."]}, "run_times": {"this_property": ["r²SCAN+rVV10 single point with independent-particle optics (8 atoms, 240 k-points, 120-point k-mesh for the optics, 138 bands, k·p interpolation between the k-points): 95 s on 16 vCPUs (Intel Xeon)."]}}